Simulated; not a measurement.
{"material": "amorphous SiO₂/largely crystalline HfO₂ with an oxide layer of 75% Dy and 25% Lu", "family": "dipole layers between amorphous silica and largely crystalline hafnia", "design": {"dopant": "Dy", "codopant": "Lu", "share": 25}, "added_cations_1e14_per_cm2": {"Dy": 5.44, "Lu": 1.81}, "method": "Learned potentials made this structure. NEP89 quenched the two films, and PET-MAD relaxed them, and then, with every mass set to 25 u, melted the middle of the stack at 5000 K, held it at 3200 K for 4.5 ps, cooled it to 1400 K in 9 ps and then to 100 K, and relaxed it. r²SCAN in our DFT code at 500 eV (PAW, Γ point, dipole correction) then relaxed it for up to 12 steps, towards 0.12 eV/Å. Atoms tagged 0 stayed where the potentials put them, and those tagged 2 moved as one body. The undoped stacks' and crystalline oxides' values were calculated beforehand in our DFT code, with the same PAW files. A threshold shift is the vacuum step of a blank, which is the same stack with a layer of HfO₂, less this stack's. The learned potential is poor for open 4f shells, so it melted Y in place of Dy, and only the DFT relaxation tells the two apart. There Dy is trivalent, with its 4f electrons held in the core, so their levels are left out of the gap.", "check_against_measurements": "This method missed its check: for six elements, differences between mean shifts were 0.32 V off, where 0.25 was allowed and predicting no change gives 0.44. That supports a large change's direction, and not its size. The other quantities are unchecked. Measured with Dy alone, in other stacks: about −0.25 V from a 1 nm cap, of which an unknown share reached the interface (Van Elshocht et al., Journal of Vacuum Science and Technology B 27, 209, 2009). No measured shift was compared for Lu.", "limits": "There is no silicon channel, gate metal or fixed charge, and the layer was put at the interface by hand. The potentials have no explicit long-range electrostatics. PET-MAD's energies favour large dipoles more than r²SCAN's do, so it probably exaggerates differences between layers. The slab's free faces can set its gap. The melt's height is fixed by an assumed volume for each oxide, which the added thickness mostly repeats.", "note": "This is one small glass. Its step scatters from glass to glass by 0.6 to 1.2 V, depending on the layer, so only the mean of many is a prediction. A state's shares are as our DFT code divides it among the atoms, and another division would give other shares.", "caution": "Some of these results are doubtful; see the notes after them.", "zero_of_the_shifts": "The blank only adds HfO₂ to HfO₂, which should shift nothing, yet its vacuum step lies 0.26 ± 0.05 V from that of the stack with no layer, for an unknown cause. So the zero of these shifts is unsure by about that much, and those from the blank were mostly more negative than the measured ones.", "threshold_shift_of_all_cells_V": {"mean": -0.38, "standard_error": 0.07, "cells": 128, "mean_from_the_stack_with_no_layer": -0.116}, "r2SCAN": {"vacuum_step_hafnia_less_silica_eV": -1.301, "slab_gap_eV": 4.161, "highest_filled_state_shares": {"Si": 0.0, "O": 0.93, "Hf": 0.02, "Lu": 0.03, "Dy": 0.01}, "lowest_empty_state_shares": {"Si": 0.0, "O": 0.37, "Hf": 0.62, "Lu": 0.0, "Dy": 0.0}, "threshold_shift_V": 0.034, "largest_force_left_eV_per_angstrom": 0.064, "dopants": {"Dy": {"effective_coordination_number": 5.21, "oxygen_bond_angstrom": 2.26, "share_of_its_oxygens_on_Si": 0.46, "share_of_its_oxygens_on_Hf": 0.62}, "Lu": {"effective_coordination_number": 5.34, "oxygen_bond_angstrom": 2.207, "share_of_its_oxygens_on_Si": 0.27, "share_of_its_oxygens_on_Hf": 0.82}}, "Si_O_Si_bridges": 41, "oxygens_on_one_Si": 14, "O_O_bonds": 0}, "structure_from_the_learned_potentials": {"cell_angstrom": [10.5, 10.5, 29.0], "elements": "Si O Si O O O O O O Si O O Si O O O Si O O O Si O O O Si O O O O O Si O Si Si Si Si Si Si O O O O O Si Si O O O Si O O Si O Si Si O O Si O Si O O O O Si O O O O O Si O O O O Hf O O O O Hf O O Hf O Hf Hf O O O O O Hf O Hf O Hf O Hf Hf Hf O Hf O Hf O Hf O Hf O O Hf O O Hf O Hf O O O O O O Hf Hf Hf Hf O O O O Hf O O O O O O O O O Hf O O Lu O O Dy O O O O Dy O Lu Dy O Dy O O O Dy O Dy", "tags": "11010110011110111000000011111010111100011100100100101001100110111001000112222112122212121111211211121212221122211211221112111221122222221111221211111111111111111111", "positions_angstrom": [[8.058, 3.507, 13.737], [6.884, 3.481, 12.625], [9.562, 9.841, 6.408], [6.585, 7.618, 15.833], [8.583, 8.67, 5.8], [2.401, 3.242, 13.465], [1.974, 1.355, 11.791], [3.155, 3.699, 7.963], [9.185, 4.072, 5.703], [2.564, 7.029, 10.41], [10.094, 0.718, 10.737], [9.022, 7.83, 10.465], [7.652, 8.291, 9.643], [2.905, 9.26, 7.695], [3.595, 8.392, 10.25], [5.926, 3.457, 10.053], [2.437, 9.09, 9.233], [1.441, 1.63, 7.398], [7.373, 2.01, 5.882], [2.531, 6.176, 7.413], [7.741, 3.559, 6.334], [5.068, 5.57, 7.692], [2.299, 7.861, 5.472], [6.284, 1.317, 8.154], [7.28, 9.563, 13.258], [1.274, 2.64, 9.662], [6.421, 7.536, 10.289], [4.901, 5.101, 12.074], [4.497, 2.463, 11.977], [8.574, 0.166, 7.424], [8.473, 0.535, 10.79], [7.752, 3.458, 7.989], [3.14, 2.011, 12.704], [6.922, 2.554, 9.097], [2.198, 8.632, 16.853], [5.569, 3.678, 11.665], [7.122, 0.737, 6.897], [2.515, 6.272, 5.795], [0.587, 4.054, 7.418], [7.609, 8.008, 12.696], [4.068, 4.857, 15.334], [3.293, 5.713, 9.767], [2.121, 0.061, 5.494], [1.067, 1.28, 5.829], [9.823, 5.086, 13.471], [4.037, 5.784, 5.318], [10.129, 0.573, 5.495], [1.436, 7.794, 9.504], [3.575, 5.255, 8.247], [0.416, 9.106, 6.919], [0.417, 1.746, 20.288], [7.108, 8.424, 6.498], [9.585, 3.502, 13.021], [5.492, 5.781, 6.132], [1.964, 9.177, 6.369], [1.849, 10.493, 9.677], [5.67, 9.525, 13.057], [1.657, 3.068, 8.135], [7.347, 8.009, 8.058], [1.108, 1.205, 10.446], [7.758, 9.904, 9.882], [6.373, 9.893, 6.339], [2.392, 6.758, 11.944], [9.577, 6.094, 12.244], [9.156, 7.658, 12.09], [0.985, 2.749, 5.12], [1.237, 5.369, 5.247], [7.924, 1.934, 10.205], [6.233, 7.219, 5.866], [6.572, 4.59, 5.806], [0.334, 4.105, 5.818], [8.016, 0.2, 12.33], [10.231, 0.694, 15.223], [2.28, 8.178, 22.059], [0.517, 3.245, 23.874], [4.029, 7.065, 22.346], [5.774, 5.658, 21.86], [0.645, 5.424, 14.328], [5.399, 0.786, 18.996], [7.533, 0.438, 23.811], [5.868, 9.682, 20.032], [4.025, 3.249, 23.872], [0.523, 0.436, 23.817], [4.022, 1.814, 22.348], [3.608, 7.992, 16.339], [0.529, 7.062, 22.353], [6.728, 2.514, 18.59], [7.521, 3.248, 23.87], [5.168, 2.668, 17.278], [10.341, 1.158, 17.95], [2.619, 0.825, 18.941], [3.007, 3.698, 19.107], [9.271, 4.398, 23.447], [7.713, 1.808, 20.235], [5.81, 6.227, 19.482], [2.267, 0.401, 21.862], [9.29, 0.58, 19.603], [7.717, 0.812, 17.588], [7.015, 9.251, 16.863], [2.271, 4.397, 23.448], [2.144, 9.732, 19.993], [5.773, 2.929, 22.052], [9.295, 7.95, 19.237], [4.021, 5.689, 23.814], [0.519, 1.811, 22.345], [4.035, 8.497, 23.874], [3.719, 4.175, 17.258], [0.934, 7.977, 16.094], [5.774, 4.399, 23.442], [7.528, 8.498, 23.872], [5.779, 8.181, 22.051], [4.041, 0.938, 17.442], [7.951, 9.513, 19.858], [9.272, 5.658, 21.867], [4.926, 6.641, 15.843], [8.39, 3.33, 17.853], [9.282, 9.65, 23.443], [9.282, 8.179, 22.059], [0.374, 6.934, 20.23], [0.081, 9.507, 19.801], [6.024, 8.291, 18.515], [0.534, 8.494, 23.88], [9.295, 6.25, 18.113], [1.258, 2.538, 18.586], [9.06, 1.931, 16.466], [7.524, 1.814, 22.341], [5.782, 9.647, 23.442], [7.682, 6.848, 20.192], [2.501, 10.2, 16.321], [5.776, 0.405, 21.86], [7.52, 5.69, 23.82], [7.529, 7.064, 22.347], [4.025, 0.438, 23.816], [2.27, 2.926, 22.062], [9.277, 0.404, 21.856], [2.265, 5.653, 21.864], [0.422, 4.259, 19.109], [6.6, 4.354, 19.49], [4.033, 6.598, 20.222], [2.672, 2.388, 16.82], [0.523, 5.686, 23.824], [2.28, 9.647, 23.448], [8.928, 8.813, 17.314], [9.271, 2.932, 22.054], [9.891, 9.152, 15.126], [0.224, 3.231, 16.384], [8.422, 5.034, 14.398], [5.286, 7.404, 11.953], [3.293, 0.917, 13.904], [5.27, 10.32, 16.291], [10.038, 8.565, 13.081], [5.087, 5.663, 17.674], [1.492, 1.868, 15.072], [7.766, 9.724, 14.813], [2.087, 5.712, 19.598], [2.898, 5.377, 13.511], [2.168, 8.454, 18.443], [4.128, 9.528, 14.611], [2.185, 5.54, 17.365], [4.008, 9.291, 20.436], [4.284, 7.245, 13.979], [0.189, 5.459, 16.627], [7.878, 2.461, 14.914], [8.896, 4.779, 19.691]]}, "structure_after_r2SCAN": {"cell_angstrom": [10.5, 10.5, 29.0], "elements": "Si O Si O O O O O O Si O O Si O O O Si O O O Si O O O Si O O O O O Si O Si Si Si Si Si Si O O O O O Si Si O O O Si O O Si O Si Si O O Si O Si O O O O Si O O O O O Si O O O O Hf O O O O Hf O O Hf O Hf Hf O O O O O Hf O Hf O Hf O Hf Hf Hf O Hf O Hf O Hf O Hf O O Hf O O Hf O Hf O O O O O O Hf Hf Hf Hf O O O O Hf O O O O O O O O O Hf O O Lu O O Dy O O O O Dy O Lu Dy O Dy O O O Dy O Dy", "tags": "11010110011110111000000011111010111100011100100100101001100110111001000112222112122212121111211211121212221122211211221112111221122222221111221211111111111111111111", "positions_angstrom": [[7.96, 3.424, 13.634], [6.77, 3.423, 12.547], [9.562, 9.841, 6.408], [6.523, 7.527, 15.746], [8.583, 8.67, 5.8], [2.352, 3.177, 13.438], [1.851, 1.312, 11.809], [3.155, 3.699, 7.963], [9.185, 4.072, 5.703], [2.502, 7.022, 10.383], [10.035, 0.68, 10.657], [9.011, 7.834, 10.431], [7.621, 8.266, 9.641], [2.905, 9.26, 7.695], [3.558, 8.377, 10.245], [5.864, 3.46, 9.989], [2.417, 9.093, 9.224], [1.441, 1.63, 7.398], [7.373, 2.01, 5.882], [2.531, 6.176, 7.413], [7.741, 3.559, 6.334], [5.068, 5.57, 7.692], [2.299, 7.861, 5.472], [6.284, 1.317, 8.154], [7.215, 9.496, 13.196], [1.256, 2.634, 9.658], [6.418, 7.453, 10.266], [4.789, 5.051, 12.022], [4.393, 2.414, 11.85], [8.574, 0.166, 7.424], [8.414, 0.508, 10.765], [7.752, 3.458, 7.989], [3.079, 1.958, 12.654], [6.901, 2.558, 9.087], [2.11, 8.503, 16.736], [5.464, 3.642, 11.593], [7.122, 0.737, 6.897], [2.515, 6.272, 5.795], [0.587, 4.054, 7.418], [7.579, 7.951, 12.65], [4.032, 4.766, 15.221], [3.277, 5.725, 9.757], [2.121, 0.061, 5.494], [1.067, 1.28, 5.829], [9.723, 4.992, 13.369], [4.037, 5.784, 5.318], [10.129, 0.573, 5.495], [1.403, 7.801, 9.462], [3.575, 5.255, 8.247], [0.416, 9.106, 6.919], [0.29, 1.666, 20.158], [7.108, 8.424, 6.498], [9.472, 3.419, 12.894], [5.492, 5.781, 6.132], [1.964, 9.177, 6.369], [1.838, 10.498, 9.663], [5.61, 9.437, 12.981], [1.657, 3.068, 8.135], [7.347, 8.009, 8.058], [1.05, 1.188, 10.422], [7.68, 9.881, 9.869], [6.373, 9.893, 6.339], [2.306, 6.741, 11.907], [9.479, 6.013, 12.152], [9.117, 7.596, 12.047], [0.985, 2.749, 5.12], [1.237, 5.369, 5.247], [7.863, 1.923, 10.216], [6.233, 7.219, 5.866], [6.572, 4.59, 5.806], [0.334, 4.105, 5.818], [7.974, 0.148, 12.303], [10.126, 0.571, 15.121], [2.14, 8.061, 21.931], [0.376, 3.128, 23.746], [3.888, 6.947, 22.218], [5.634, 5.541, 21.732], [0.543, 5.315, 14.232], [5.282, 0.684, 18.882], [7.393, 0.321, 23.683], [5.734, 9.581, 19.92], [3.884, 3.132, 23.745], [0.383, 0.318, 23.689], [3.882, 1.696, 22.22], [3.545, 7.891, 16.267], [0.388, 6.944, 22.225], [6.633, 2.421, 18.466], [7.38, 3.13, 23.742], [5.058, 2.566, 17.176], [10.242, 1.059, 17.827], [2.517, 0.716, 18.819], [2.88, 3.62, 18.98], [9.131, 4.28, 23.319], [7.59, 1.695, 20.11], [5.684, 6.114, 19.371], [2.127, 0.284, 21.734], [9.171, 0.476, 19.469], [7.616, 0.718, 17.471], [6.92, 9.167, 16.78], [2.13, 4.279, 23.32], [2.015, 9.636, 19.866], [5.632, 2.812, 21.924], [9.164, 7.847, 19.132], [3.881, 5.571, 23.686], [0.378, 1.694, 22.217], [3.895, 8.379, 23.746], [3.613, 4.072, 17.113], [0.856, 7.83, 15.978], [5.633, 4.281, 23.314], [7.388, 8.38, 23.744], [5.639, 8.064, 21.923], [3.947, 0.841, 17.326], [7.818, 9.408, 19.725], [9.131, 5.54, 21.739], [4.871, 6.546, 15.75], [8.297, 3.23, 17.728], [9.141, 9.532, 23.315], [9.142, 8.062, 21.931], [0.22, 6.792, 20.098], [-0.043, 9.402, 19.698], [5.899, 8.183, 18.411], [0.393, 8.377, 23.752], [9.143, 6.167, 17.982], [1.151, 2.431, 18.463], [8.966, 1.826, 16.333], [7.384, 1.696, 22.213], [5.641, 9.529, 23.315], [7.555, 6.736, 20.072], [2.385, 10.076, 16.196], [5.636, 0.287, 21.732], [7.379, 5.573, 23.692], [7.388, 6.947, 22.219], [3.885, 0.321, 23.688], [2.13, 2.808, 21.934], [9.137, 0.287, 21.728], [2.125, 5.536, 21.736], [0.294, 4.184, 18.858], [6.505, 4.252, 19.363], [3.902, 6.488, 20.094], [2.559, 2.28, 16.705], [0.382, 5.569, 23.696], [2.14, 9.53, 23.32], [8.843, 8.741, 17.222], [9.13, 2.814, 21.926], [9.797, 9.03, 15.085], [0.117, 3.098, 16.203], [8.33, 4.941, 14.303], [5.183, 7.341, 11.875], [3.281, 0.847, 13.826], [5.171, 10.215, 16.193], [10.029, 8.457, 13.044], [4.968, 5.557, 17.573], [1.405, 1.713, 14.96], [7.676, 9.651, 14.756], [1.966, 5.634, 19.439], [2.786, 5.326, 13.468], [2.03, 8.333, 18.33], [4.046, 9.425, 14.52], [2.079, 5.429, 17.196], [3.873, 9.172, 20.301], [4.206, 7.172, 13.908], [0.053, 5.304, 16.539], [7.769, 2.369, 14.798], [8.79, 4.697, 19.559]]}, "notes_on_the_results": {"known_limit": "Where our DFT code holds a lanthanide's 4f shell in the core, it uses pslibrary's PAW files with an added f projector. That projector was set by agreement with VASP, so a repeat in VASP isn't wholly independent. "}, "run_times": ["melt and quench of 2 cells with the learned potential PET-MAD, 64 runs (164 atoms): 1,991 to 6,834 s each on 4 vCPUs (AMD EPYC, Intel Xeon).", "r²SCAN relaxation in our DFT code, 128 runs (164 atoms): 151 to 884 s each on 16 vCPUs (AMD EPYC, Intel Xeon).", "HSE06 single point in our DFT code, 4 runs (164 atoms): 485 to 964 s each on 16 vCPUs (AMD EPYC, Intel Xeon)."]}